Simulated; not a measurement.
{"reaction": "[Sn(OH)₆]²⁻ + Cl⁻ + H⁺ ⇌ [SnCl(OH)₅]²⁻ + H₂O", "what": "Exchange of hydroxide, oxide or water for Cl⁻, and a proton, to give Sn(IV) with 1 × chloride, at a net charge of −2", "ligand": {"name": "chloride", "as_a_neutral_molecule": "HCl", "SMILES_without_its_movable_protons,_and_with_its_donors_numbered": "[Cl-:1]"}, "about": "An equilibrium in water at 25 °C and infinite dilution, of the sort that decides what wet etches, cleans and polishes dissolve and keep in solution. A complex here has one central atom, and is given in its lowest form found, with whatever number of bound waters that has. Ions and ligands are crossed to fill series, so many of these species would really precipitate, polymerise or react further, or form too slowly to be seen, and none of that is considered.", "series": ["Exchange of hydroxide, oxide or water for Cl⁻, and a proton, to give M(IV) with 1 × chloride, at a net charge of −2", "Exchange of hydroxide, oxide or water for L, with a charge of −1, and a proton, to give Sn(IV) with 1 × L, at a net charge of −2", "Exchange of hydroxide, oxide or water for Cl⁻, and a proton, to give Sn(IV) with n × chloride, at a net charge of −2", "Exchange of hydroxide, oxide or water for Cl⁻, and a proton, to give Sn(IV) with 1 × chloride, at a net charge of q"], "method": {"solvent": "There are two models of the water, both inside a continuum. The fuller one gives each solute 12 explicit outer waters, beyond any that are bound to its centre. The other has no outer waters. The continuum has no hydrogen bonds, and hydrates small or highly charged ions too weakly, so without outer waters a reaction that neutralises charge is often too favourable by many powers of ten.", "structures": "The learned potential OrbMol-v2, with a cheap continuum and corrections from DFT, searched the number of bound waters, the donors, the protons' places, the shape and the conformation. The lowest forms were then relaxed in B3LYP-D4 by PySCF, in C-PCM water with SMD's radii, with def2-SVP on H to F, def2-TZVP on heavier atoms (less the main groups' f functions), and diffuse functions on N, chalcogens and halogens. They were ranked by their free energy in ωB97M-V, the main method, less 8 kJ/mol for each bound water, which is our estimate of its gain from outer waters. The lowest was given outer waters, as were any close second and any likely form with one or two more bound waters, which may last only among outer ones. The lowest of those was then taken, by that method and the potential's vibrations, or by DFT's own where those were in doubt. It's used in every method. The model with no outer waters uses the form from which that cluster was begun, which needn't be its own lowest. Except under its clusters, a species is described below as it is with no outer waters.", "outer_waters": "The learned potential searched about 250 arrangements of the outer waters on that form, and B3LYP-D4 relaxed the whole of the likeliest cluster in which the solute keeps its protons and ligands. Its vibrations are from one-sided differences of DFT's forces, less the potential's estimate of their anharmonic error. A solute X has the chemical potential of X(H₂O)₁₂, less that of (H₂O)₁₂ at a twelfth of the liquid's concentration. One minimum so stands for the liquid's many arrangements. Bound waters may come off as it relaxes, which leaves more than 12 outer ones, and those further ones are subtracted at water's own chemical potential. The solute's conformation isn't searched again among the waters, so it may keep an inner hydrogen bond that they would really open. A free ligand, or an ion with only water's ligands, usually has the mean of two or three independent searches. Any CCSD(T) value with outer waters is ωB97M-V's, plus what CCSD(T) changes in the reaction without them, in which each proton is for this counted as H₃O⁺ less H₂O. There is none if a species has another form among the waters.", "free_energies": "All methods share the terms for nuclear motion: a rigid rotor with B3LYP-D4's unscaled harmonic vibrations, from differences of its forces, with Grimme's free-rotor entropy for modes under about 100 cm⁻¹. Small imaginary wavenumbers, which waters' nearly free turns often give, count as real. The terms include the spin's multiplicity and the symmetry number, which for a complex and its clusters is that of its donors on the nearest ideal polyhedron, halved if it's chiral and its ligand isn't. A linear complex has the whole molecule's, if that is larger. Other forms, conformers and orbital degeneracy aren't counted. Solutes are at 1 mol/L, and water is the pure liquid.", "energies": "Final energies are single points by PySCF, in the def2-TZVPD basis with density fitting, in SMD's continuum of water at 25 °C, with SMD18's radii for Br and I and at least 2 Å for each metal. Elements past Kr have def2's scalar-relativistic core potentials, and there is no other relativity, no spin–orbit coupling and no counterpoise correction. The second continuum is C-PCM, with 1.2 times the van der Waals radii (1.32 Å for H, and at least 2.4 Å for metals) and no surface tensions. The values in a vacuum are on the same structures. There most ions with two or more negative charges don't bind their last electrons, which only the basis holds in. CCSD(T) is a composite estimate of its basis limit in a vacuum, with ωB97M-V's solvation energy added: Hartree–Fock in quadruple zeta, MP2's correlation extrapolated from triple and quadruple zeta (both by PySCF), and Psi4's DLPNO-CCSD(T) less its local MP2 in triple zeta, with its normal cut-offs, but for a tight one on pairs and looser ones on triples. The bases are jun-cc-pV(n+d)Z for H, B to F and Al to Cl, cc-pwCVnZ for the d block, and aug-cc-pwCVnZ less its highest diffuse shell for the heavier p block, with core potentials from Cu on. The d block's outer cores and the heavier p block's d shells are correlated, and other cores are frozen. On 14 small reactions of ours, the local approximation was 0.014 eV (0.6% of their mean size) from canonical CCSD(T) on average, and at most 0.04 eV (3%), and bound every complex a little too weakly.", "water": "With outer waters, a water molecule's chemical potential is the step from (H₂O)₁₂ to (H₂O)₁₃, by the means of about 16 searches of each. Without them, it's that of one molecule in the continuum, at 55.34 mol/L.", "protons": "With outer waters, the proton's chemical potential is calculated, as the step from (H₂O)₁₂ to H⁺(H₂O)₁₂. Without them it isn't calculated: its hydration free energy is −1112.5 kJ/mol, which Tissandier and colleagues derived from measurements (as given by Kelly, Cramer and Truhlar, J. Phys. Chem. B 111, 408).", "properties": "Charges, spins and Wiberg's bond orders are of ωB97M-V's orbitals in SMD, in intrinsic atomic orbitals that are built on the free atoms' Hartree–Fock orbitals. The frontier levels are that calculation's too, where the lowest empty one is often a diffuse state, and the dipole is about the centre of mass.", "tests": "Of 464 species that were searched again with twice the starts, 13 came out over 14 kJ/mol lower with outer waters, which is 2.5 powers of ten in a constant, and 13 as much higher. The largest fall was 25 kJ/mol. Of 925 searches of outer waters on ions that had several, 1 ended over 25 kJ/mol above their middle one, or the lower of two. Such a stray is left out, but wouldn't be noticed in a complex with a ligand, which nearly always has only one. In 189 reactions with no outer waters, ωB97M-V/def2-QZVPPD was 2.9 kJ/mol from the main method on average (4.2% of their free energies' mean size). In 189 reactions with no outer waters, ωB97M-V by Psi4 was 0.9 kJ/mol from the main method on average (1.3% of their free energies' mean size).", "runs": "The runs below include those on rival forms, whose warnings needn't apply to the forms that are used."}, "results": [{"model": "with 12 outer waters", "equation": "[Sn(OH)₆]²⁻ + Cl⁻ + H⁺ ⇌ [SnCl(OH)₅]²⁻ + H₂O", "known_error": "We found too few measured constants of this sort to check it. As a rough guide, this is the check of our binding constants. Against 553 binding constants that were measured, or follow from measured constants, ωB97M-V's values with 12 outer waters were 2.5 powers of ten off on average (50% of their mean size), with a mean error of +1.8.", "scatter": "Independent searches of one solute's outer waters scatter by about 6 kJ/mol, which here is a standard deviation of about 1.3 in the value.", "log₁₀ K of exchange": {"ωB97M-V": 6.0, "PBE0-D3(BJ)": 5.5, "r²SCAN-D4": 4.6, "CCSD(T)": 7.1}, "agreement": "The 4 methods agree in sign, and span 2.5, or 42% of ωB97M-V's value. They share the structures and the model of the water, whose errors aren't in that spread."}, {"model": "with no outer waters", "equation": "[Sn(OH)₆]²⁻ + Cl⁻ + H⁺ ⇌ [SnCl(OH)₅]²⁻ + H₂O", "known_error": "We found too few measured constants of this sort to check it. As a rough guide, this is the check of our binding constants. Against 553 binding constants that were measured, or follow from measured constants, ωB97M-V's values with no outer waters were 9.3 powers of ten off on average (185% of their mean size), with a mean error of +9.3.", "log₁₀ K of exchange": {"ωB97M-V": 12.9, "PBE0-D3(BJ)": 16.4, "r²SCAN-D4": 14.9, "LC-ωPBE-D3(BJ)": 15.9, "CCSD(T)": 15.6}, "agreement": "The 5 methods agree in sign, and span 3.5, or 27% of ωB97M-V's value. They share the structures and the model of the water, whose errors aren't in that spread.", "in_another_continuum": {"ωB97M-V in C-PCM": 12.1}}], "free_energy's_parts_kJ_per_mol": {"ωB97M-V energy in a vacuum": -1529.6, "ωB97M-V SMD solvation": 302.2, "the protons' cited hydration": 1112.5, "B3LYP-D4 nuclear motion, with spin and symmetry": 41.2, "total with no outer waters": -73.6, "ωB97M-V change to the model with outer waters": 39.1, "total with 12 outer waters": -34.5}, "species": [{"species": "[Sn(OH)₆]²⁻", "spin": "singlet", "coordination_number": 6, "shape": "octahedral", "bonds_to_the_centre": [{"donor": "OH", "B3LYP-D4_lengths_Å": [2.088, 2.088, 2.088, 2.101, 2.101, 2.102], "ωB97M-V_bond_orders": [0.5, 0.5, 0.5, 0.49, 0.49, 0.49]}], "ωB97M-V_charges_e": {"Sn": 1.9, "OH, on average": -0.65}, "most_positive_proton": {"on": "O", "ωB97M-V_charge_e": 0.371, "B3LYP-D4_bond_length_Å": 0.969}, "ωB97M-V_levels_eV": {"highest filled": -9.989, "lowest empty": 0.61}, "ωB97M-V_dipole_D": 6.1, "ωB97M-V_SMD_solvation_energy_kJ_per_mol": -931.0, "CCSD_T1_diagnostic": 0.016, "B3LYP-D4_zero_point_energy_kJ_per_mol": 197.1, "B3LYP-D4_symmetric_stretch_of_the_bonds_to_the_centre_cm⁻¹": 502, "symmetry_number": 24, "searched": {"relaxations by the learned potential": 264, "constitutions ranked by DFT": 5, "forms that DFT began to relax": 5}, "its_clusters_with_outer_waters": [{"hydrogen_bonds_given_to_the_outer_waters": 6, "hydrogen_bonds_taken_from_them": 10, "ωB97M-V_charge_on_them_e": -0.72, "B3LYP-D4_bonds_to_the_centre_Å": {"OH": [2.075, 2.079, 2.095, 2.101, 2.102, 2.108]}, "ωB97M-V_chemical_potential_less_that_with_no_outer_waters_kJ_per_mol": -36.4}, {"hydrogen_bonds_given_to_the_outer_waters": 5, "hydrogen_bonds_taken_from_them": 10, "ωB97M-V_charge_on_them_e": -0.75, "B3LYP-D4_bonds_to_the_centre_Å": {"OH": [2.063, 2.078, 2.1, 2.107, 2.107, 2.112]}, "ωB97M-V_chemical_potential_less_that_with_no_outer_waters_kJ_per_mol": -35.8}, {"hydrogen_bonds_given_to_the_outer_waters": 6, "hydrogen_bonds_taken_from_them": 10, "ωB97M-V_charge_on_them_e": -0.72, "B3LYP-D4_bonds_to_the_centre_Å": {"OH": [2.079, 2.08, 2.092, 2.097, 2.098, 2.111]}, "ωB97M-V_chemical_potential_less_that_with_no_outer_waters_kJ_per_mol": -33.5}]}, {"species": "Cl⁻", "spin": "singlet", "ωB97M-V_most_negative_donor's_charge_e": -1.0, "ωB97M-V_levels_eV": {"highest filled": -8.9, "lowest empty": 2.17}, "ωB97M-V_dipole_D": 0.0, "ωB97M-V_SMD_solvation_energy_kJ_per_mol": -269.7, "CCSD_T1_diagnostic": 0.0066, "B3LYP-D4_zero_point_energy_kJ_per_mol": 0.0, "symmetry_number": 1, "its_clusters_with_outer_waters": [{"hydrogen_bonds_given_to_the_outer_waters": 0, "hydrogen_bonds_taken_from_them": 4, "ωB97M-V_charge_on_them_e": -0.25, "ωB97M-V_chemical_potential_less_that_with_no_outer_waters_kJ_per_mol": -32.2}, {"hydrogen_bonds_given_to_the_outer_waters": 0, "hydrogen_bonds_taken_from_them": 4, "ωB97M-V_charge_on_them_e": -0.27, "ωB97M-V_chemical_potential_less_that_with_no_outer_waters_kJ_per_mol": -30.5}, {"hydrogen_bonds_given_to_the_outer_waters": 0, "hydrogen_bonds_taken_from_them": 4, "ωB97M-V_charge_on_them_e": -0.26, "ωB97M-V_chemical_potential_less_that_with_no_outer_waters_kJ_per_mol": -31.9}]}, {"species": "[SnCl(OH)₅]²⁻", "spin": "singlet", "coordination_number": 6, "shape": "octahedral", "opposite_each_other": ["Cl and OH", "OH and OH", "OH and OH"], "bonds_to_the_centre": [{"donor": "Cl", "B3LYP-D4_lengths_Å": [2.584], "ωB97M-V_bond_orders": [0.48]}, {"donor": "OH", "B3LYP-D4_lengths_Å": [2.08, 2.08, 2.08, 2.081, 2.086], "ωB97M-V_bond_orders": [0.51, 0.52, 0.52, 0.52, 0.51]}], "ωB97M-V_charges_e": {"Sn": 1.82, "Cl": -0.64, "OH, on average": -0.64}, "most_positive_proton": {"on": "O", "ωB97M-V_charge_e": 0.374, "B3LYP-D4_bond_length_Å": 0.97}, "ωB97M-V_levels_eV": {"highest filled": -9.686, "lowest empty": 0.526}, "ωB97M-V_dipole_D": 1.74, "ωB97M-V_SMD_solvation_energy_kJ_per_mol": -867.7, "CCSD_T1_diagnostic": 0.0151, "B3LYP-D4_zero_point_energy_kJ_per_mol": 167.7, "symmetry_number": 4, "searched": {"relaxations by the learned potential": 264, "constitutions ranked by DFT": 5, "forms that DFT began to relax": 5}, "B3LYP-D4_harmonic_wavenumbers_cm⁻¹": "108 117 126 150 164 173 186 191 194 204 218 223 229 238 249 408 450 480 486 504 781 793 799 801 808 3785 3791 3793 3797 3799", "B3LYP-D4_atoms_Å": "Sn 0.000 0.000 0.000; Cl -0.235 2.475 -0.703; O -1.933 0.120 0.758; O 0.162 -1.976 0.629; O 0.723 0.585 1.860; O 1.914 0.048 -0.816; O -0.714 -0.611 -1.862; H 1.664 0.798 1.771; H -1.683 -0.595 -1.834; H -2.249 1.030 0.652; H -0.161 -2.557 -0.075; H 2.323 -0.816 -0.654", "its_clusters_with_outer_waters": [{"hydrogen_bonds_given_to_the_outer_waters": 4, "hydrogen_bonds_taken_from_them": 9, "ωB97M-V_charge_on_them_e": -0.63, "B3LYP-D4_bonds_to_the_centre_Å": {"Cl": [2.587], "OH": [2.061, 2.075, 2.078, 2.08, 2.091]}, "ωB97M-V_chemical_potential_less_that_with_no_outer_waters_kJ_per_mol": -29.7}], "the_first_cluster's_B3LYP-D4_atoms_Å": "Sn 0.000 0.000 0.000; Cl -0.523 2.191 -1.272; O -2.039 -0.265 0.304; O 0.480 -1.843 0.836; O -0.001 1.009 1.831; O 2.006 0.456 -0.128; O -0.080 -0.969 -1.834; H 0.917 1.151 2.121; H -0.307 -0.335 -2.532; H -2.476 0.546 0.640; H -0.254 -2.492 0.825; H 2.459 -0.091 -0.803; O -2.767 -1.875 2.331; H -2.120 -1.562 3.004; H -2.551 -1.285 1.559; O 3.049 0.442 2.359; H 2.667 -0.377 2.739; H 2.755 0.419 1.409; O 2.347 -3.236 -0.454; H 2.953 -3.563 0.228; H 1.656 -2.707 0.044; O -3.707 2.013 -1.759; H -2.731 2.088 -1.726; H -3.858 1.043 -1.798; O -0.794 -0.607 3.900; H -0.581 0.018 3.158; H -0.003 -1.183 3.912; O -1.912 -2.948 -1.871; H -1.196 -2.254 -1.879; H -2.726 -2.406 -1.875; O -3.667 1.942 1.113; H -3.749 2.147 0.159; H -2.934 2.506 1.455; O -3.820 -0.825 -1.559; H -3.138 -0.653 -0.840; H -4.626 -1.082 -1.086; O -1.451 3.217 2.172; H -0.875 2.407 2.051; H -1.552 3.312 3.131; O -1.576 -3.844 0.746; H -1.784 -3.551 -0.174; H -2.093 -3.251 1.337; O 1.637 -1.882 3.205; H 1.207 -1.924 2.297; H 2.043 -2.749 3.347; O 3.416 -1.242 -1.974; H 3.106 -2.021 -1.443; H 4.363 -1.172 -1.785"}], "run_times": ["a search by a learned potential (OrbMol-v2, with a cheap continuum), with single points by B3LYP-D4 in C-PCM water in PySCF, 3 runs (3 to 13 atoms): 18 to 76 s each on 8 vCPUs (AMD EPYC, Intel Xeon).", "relaxation of the likeliest forms by B3LYP-D4 in C-PCM water, in PySCF, 2 runs (12 to 13 atoms): 133 to 349 s each on 8 vCPUs (AMD EPYC).", "a search by a learned potential (OrbMol-v2, with a cheap continuum), with single points and forces by B3LYP-D4 in C-PCM water in PySCF, 2 runs (12 to 13 atoms): 79 to 128 s each on 8 vCPUs (AMD EPYC, Intel Xeon).", "relaxation of the likeliest forms by B3LYP-D4 in C-PCM water, in PySCF (3 atoms): 17 s on 4 vCPUs (AMD EPYC).", "vibrations by B3LYP-D4 in C-PCM water, in PySCF (3 atoms): 5 s on 4 vCPUs (AMD EPYC).", "def2-TZVPD single points in PySCF, in four functionals in SMD water, and in ωB97M-V also in C-PCM and a vacuum, 8 runs (1 to 13 atoms): 9 to 263 s each on 4 vCPUs (AMD EPYC).", "vibrations by B3LYP-D4 in C-PCM water, in PySCF, 2 runs (12 to 13 atoms): 96 to 118 s each on 16 vCPUs (AMD EPYC).", "a search of outer waters by a learned potential (OrbMol-v2, with a cheap continuum), 7 runs (37 to 49 atoms): 414 to 894 s each on 32 vCPUs (AMD EPYC, Intel Xeon).", "relaxation with outer waters by B3LYP-D4 in C-PCM water, in PySCF, 7 runs (37 to 49 atoms): 310 to 744 s each on 16 vCPUs (AMD EPYC, Intel Xeon).", "vibrations with outer waters by B3LYP-D4 in C-PCM water, in PySCF, 11 runs (37 to 49 atoms): 642 to 1,646 s each on 32 vCPUs (AMD EPYC, Intel Xeon).", "def2-TZVPD single points in PySCF, in three functionals in SMD water, 4 runs (48 to 49 atoms): 825 to 867 s each on 16 vCPUs (AMD EPYC).", "single point by B3LYP-D4 in C-PCM water, in PySCF (1 atoms): 11 s on 4 vCPUs (AMD EPYC).", "def2-TZVPD single points in PySCF, in three functionals in SMD water, 3 runs (37 atoms): 535 to 639 s each on 8 vCPUs (AMD EPYC, Intel Xeon)."]}